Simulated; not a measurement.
{"material": "A free film of tetragonal (P4₂/nmc) HfO2 with (100) faces, 3 layers of cations thick, at its crystal's own lattice, bare", "series": ["A free film of tetragonal (P4₂/nmc) HfO2 with (100) faces, at its crystal's own lattice, bare. What changes is the thickness.", "A free film of HfO2 with faces that come from the fluorite cube's {110}, 3 layers of cations thick, at its crystal's own lattice, bare. What changes is the phase and its face.", "A free film of a compound in the phase tetragonal (P4₂/nmc) with (100) faces, 3 layers of cations thick, at its crystal's own lattice, bare. What changes is the compound."], "method": "Plane-wave PAW DFT in VASP 6.6.1, with static nuclei and a 600 eV cutoff, on a neutral periodic film of Hf6O12 with 14 Å of vacuum and a dipole correction. It was cut from the crystal's r²SCAN+rVV10 structure (indexed on a cell of 3.565, 3.565 and 5.157 Å at 90.0°, 90.0° and 90.0°), with a face of 5.157 × 7.131 Å at 90.0°. Energies are on a 2×1 k-mesh that is shifted off Γ. Levels are on a 2×2 one with Γ, which can miss a band's edge, and so are HSE06's energies, as differences from r²SCAN+rVV10's. One-shot HSE06 is HSE06's energy and levels on r²SCAN+rVV10's orbitals, without self-consistency. There is no vibrational energy, substrate or electrode. The learned potential PET-MAD, with an electrostatic term of ours, relaxed 205 arrangements of a face on 1 cut between the layers of cations, with the inside held, and then 16 whole films. It also relaxed 12 starts made from the forms that like films take at another thickness or strain, in a smaller cell or in a like compound. This film comes from such a start. With steps from PET-MAD, r²SCAN+rVV10 relaxed 12 structures, and this is the lowest. The others ended +0.43, +0.43, +0.43, +0.43, +0.43, +0.43, +0.43, +0.43, +0.44, +0.78 and +0.80 eV from it. One that only DFT keeps may have little or no barrier against leaving its phase. No larger cell was searched, and no other phase unless this film or a like one fell into it. Every atom was free, with no symmetry. The other functionals' values are single points on that structure and on its crystal's. By our own marks, a film keeps its phase if at most a twentieth of its middle layers' bonds break, as few are new, and as vectors they lie within 0.3 Å of the crystal's on average, and keep 40% of the differences between their lengths. A bond that moves by over 1.2 Å counts as broken.", "known_errors": ["r²SCAN+rVV10's bare surface energies, as means over Wulff shapes, against 17 measured on oxides, nearly all by calorimetry on powders: 28% off on average (our mark is 25%), and 7 are too large in size; the changes between them are 79% off (mark 50%), and 37 of 49 go the right way. This missed our marks. The measurements disagree too: monoclinic ZrO2 has 3.45 J/m² by its heat of solution (Radha et al., 2009), and 1.93 by that of adsorbing water (Drazin and Castro, 2015).", "r²SCAN+rVV10's shifts of the outer atoms, against 18 from diffraction on TiO2, Al2O3, MgO and ZnO: 64% off on average (our mark is 40%), and 12 are too large in size; 16 of 18 have the right sign. This missed our marks.", "The crystals' ionisation energies in HSE06, one-shot or self-consistent, against 9 from photoemission on oxides and GaN: 7% off on average (our mark is 10%), and 3 are too large in size; the changes between them are 71% off (mark 50%), and 24 of 27 go the right way. This missed our marks.", "A search with twice the effort, from another seed, found a lower form, by over 0.02 J/m², in 0 of 40 bare films that keep their phase. The largest gain was 0.00 J/m², or 0% of their mean surface energy.", "The records give the forms so found, but a film with no such start may have missed as much.", "In PBEsol, Quantum ESPRESSO's energies for each area differ from VASP's by 1.1% on average, in 82 of our bare films.", "On average over the 348 of our bare HfO2 films that had both, one-shot HSE06 differs from self-consistent HSE06 by 0.3% in the energy for each area, +0.05 eV (+0.6%) in the ionisation energy and +0.13 eV (+2.5%) in the gap.", "Another code, our DFT code, with its own PAW files, puts the polar, antipolar and tetragonal crystals' r²SCAN+rVV10 energies over the monoclinic's within 2.1 meV per cation of VASP's, and within 3.5%."], "doubts": ["Some of these results are doubtful; see the notes after them."], "thickness_at_the_crystal's_density_nm": 0.53, "r²SCAN+rVV10_phase": "Of the 16 bonds that its middle has as cut, it has broken 7, and it has made 0 new. As vectors they lie 1.10 Å from the crystal's, and have 21% of the differences between their lengths. The coordination there is 4.9. So it has left its phase, as it was cut.", "energies": {"about": "The film's energy over that of its crystal, for the area of its two faces, so it's their mean.", "excess_energy_J_per_m2": {"r²SCAN+rVV10": 1.697, "r²SCAN": 1.431, "PBEsol": 1.357, "LDA": 1.662, "one-shot HSE06": 1.262, "HSE06": 1.259, "spread_as_percent_of_the_main_value": 26}, "the_compound's_usual_phase": "monoclinic (P2₁/c)", "the_film's_energy_over_that_phase's_crystal_meV_per_cation": {"r²SCAN+rVV10": 1425.7, "r²SCAN": 1242.6, "PBEsol": 1173.0, "LDA": 1386.2, "one-shot HSE06": 1120.7, "HSE06": 1117.6}, "its_own_crystal's_part_of_that_meV_per_cation": {"r²SCAN+rVV10": 127.8, "r²SCAN": 147.5, "PBEsol": 134.8, "LDA": 114.6, "one-shot HSE06": 155.5, "HSE06": 154.7}}, "r²SCAN+rVV10_stress": {"about": "The film's stress beyond its crystal's, as the mean of its two faces. It's positive where a face would shrink, and x is along the cell's first axis.", "excess_stress_N_per_m": {"xx": 0.2, "yy": 3.38, "xy": 0.55}}, "levels_eV": {"the_top's_vacuum_over_the_bottom's": {"r²SCAN+rVV10": 0.51, "r²SCAN": 0.51, "PBEsol": 0.47, "LDA": 0.47, "HSE06": 0.54}, "about_the_edges": "Against the vacuum beside each face. The film's own edges are its last filled and first empty levels, wherever in the film they lie.", "the_film's_own_edges": {"r²SCAN+rVV10": {"top": {"ionisation_energy": 7.93, "electron_affinity": 3.11}, "bottom": {"ionisation_energy": 7.42, "electron_affinity": 2.6}, "gap": 4.82}, "one-shot HSE06": {"top": {"ionisation_energy": 8.66, "electron_affinity": 2.74}, "bottom": {"ionisation_energy": 8.15, "electron_affinity": 2.23}, "gap": 5.93}, "HSE06": {"top": {"ionisation_energy": 8.66, "electron_affinity": 2.86}, "bottom": {"ionisation_energy": 8.12, "electron_affinity": 2.32}, "gap": 5.8}}}, "r²SCAN+rVV10_structure": {"about": "Coordinations are Hoppe's effective ones, with their weighted bond lengths. An anion's charge is Bader's, with its hydrogens'. A face's anions are those down to 1.2 Å under its outer layer of cations.", "space_group_within_0.05_A": "P1", "its_cut_leaves_two_like_faces": true, "the_crystal": {"coordination": 6.8, "bond_A": 2.143, "bader_charge_e": 2.67, "anions": ["8 O on 4 cations at 2.21 Å, -1.34 e"]}, "layers_of_cations_from_the_top": {"coordination": [4.8, 4.9, 4.4], "bond_A": [2.051, 2.06, 2.013], "bader_charge_e": [2.58, 2.6, 2.57]}, "spacings_between_them_A": [1.584, 1.719], "their_changes_from_the_crystal's_percent": [-11.1, -3.6], "each_face's_anions_and_any_foreign_ones_inside": {"top": ["3 O on 2 cations at 1.96 Å, -1.22 e", "1 O on 3 cations at 2.12 Å, -1.33 e"], "bottom": ["3 O on 2 cations at 1.96 Å, -1.24 e", "1 O on 3 cations at 2.11 Å, -1.33 e"]}, "cell_A": [[5.157, 0.0, 0.0], [0.0, 7.131, 0.0], [0.0, 0.0, 19.2]], "fractional_positions": {"O": "0.4075 0.2714 0.6347; 0.8638 0.5762 0.6142; 0.3545 0.7690 0.6028; 0.8618 0.9809 0.5840; 0.6554 0.2862 0.5150; 0.2120 0.4944 0.4995; 0.2747 0.9991 0.4965; 0.6723 0.6721 0.4904; 0.8427 0.0124 0.4171; 0.3293 0.2399 0.3905; 0.8412 0.4121 0.3882; 0.3985 0.7341 0.3653", "Hf": "0.4984 0.0453 0.5840; 0.5186 0.5018 0.5835; 0.0075 0.7454 0.5451; 0.9932 0.2494 0.4574; 0.5002 0.5049 0.4163; 0.4752 0.9780 0.4071"}}, "notes_on_the_results": {"doubts": ["This film has left the phase that it was cut from, so its values are those of the lowest form that was found, and its energy for each area isn't that phase's surface energy. "]}, "run_times": ["a crystal's r²SCAN+rVV10 relaxation in VASP, with steps from PET-MAD, 6 runs (12 atoms): 264 to 519 s each on 8 vCPUs (AMD EPYC).", "a search of the faces with the learned potential PET-MAD, 2 runs (18 atoms): 90 to 269 s each on 16 vCPUs (AMD EPYC, Intel Xeon).", "a film's r²SCAN+rVV10 relaxation in VASP, with steps from PET-MAD, 12 runs (18 atoms): 176 to 2,065 s each on 8 vCPUs (AMD EPYC, Intel Xeon).", "relaxations with the learned potential PET-MAD, 3 runs (18 atoms): 34 to 51 s each on 8 vCPUs (AMD EPYC, Intel Xeon).", "a film's single points in VASP, in r²SCAN+rVV10, r²SCAN, PBEsol and the LDA, with Bader's charges by critic2 (18 atoms): 251 s on 8 vCPUs (Intel Xeon).", "a film's one-shot HSE06 single point in VASP, after one in r²SCAN+rVV10 (18 atoms): 175 s on 16 vCPUs (AMD EPYC).", "a film's HSE06 single point in VASP, after one in r²SCAN+rVV10 (18 atoms): 462 s on 16 vCPUs (AMD EPYC).", "a crystal's single points in VASP, in r²SCAN+rVV10, r²SCAN, PBEsol and the LDA, with Bader's charges by critic2, 2 runs (12 atoms): 150 to 288 s each on 8 vCPUs (AMD EPYC).", "a crystal's one-shot HSE06 single point in VASP, after one in r²SCAN+rVV10, 3 runs (12 atoms): 135 to 212 s each on 8 vCPUs (AMD EPYC).", "a crystal's HSE06 single point in VASP, after one in r²SCAN+rVV10, 3 runs (12 atoms): 583 to 969 s each on 32 vCPUs (AMD EPYC).", "a crystal's r²SCAN+rVV10 relaxation in VASP, with steps from PET-MAD, 3 runs (12 to 24 atoms): 415 to 482 s each on 16 vCPUs (AMD EPYC).", "a crystal's single points in VASP, in r²SCAN+rVV10, r²SCAN, PBEsol and the LDA, with Bader's charges by critic2 (12 atoms): 176 s on 16 vCPUs (AMD EPYC)."]}